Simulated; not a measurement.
{"formula": "Sm(IO3)3", "space_group": "P2_1/c", "property": "point defect", "of": {"defect": "Er on Sm's site"}, "method": {"name": "r²SCAN supercell at one k-point, searched from several starting structures in PBEsol, corrected for its size, and set against HSE06's band edges, with the 4f electrons of Er held in the core, as many as Er³⁺ has", "program": "VASP 6.6.1, with our DFT code for the band edges and the permittivity, and pydefect 0.10.1 for the correction", "known_error": "This sort of defect wasn't checked systematically, but donors' levels deeper than 0.1 eV were 0.4 eV from measured ones on average, and anion vacancies' 0.6 eV; any level at which the 4f shell of Er gains or loses an electron is missing, and so is any charge that needs one; formation energies were 0.5 eV off for Schottky and Frenkel pairs, nearly all in halides, and a like calculation of neutral oxygen vacancies was 0.8 eV off."}, "notes": ["Charges from +2 to −2 were calculated, in a supercell of 104 atoms whose images lie 11.2 Å apart. There, at one mean-value k-point, away from Γ, VASP relaxed 19 defect structures with PBEsol, and then, with r²SCAN, the best at each charge that the defect held. A relaxation stops, often at its first step in the second functional, once it is predicted to gain under 4 meV more in the first or 8 meV in the second, and that gain is counted. One that runs out of steps may have up to 50 meV left. The size correction (after Kumagai and Oba) uses a static permittivity of 7.9 to 9.7 by axis.", "The remaining notes are on the crystal's structure and ground state.", "Sm is calculated as trivalent, with its 4f electrons held in the core, so their moment and levels are left out. Its PAW file is pslibrary's, regenerated with an added f projector that was set by agreement with VASP.", "Sm's empty 4f level may really lie below the conduction band, and narrow the gap.", "The gap in r²SCAN is usually too narrow, unless a real 4f level lies inside it.", "The ground state's values with spin–orbit coupling are our DFT code's without it, plus the changes that VASP finds in r²SCAN, since our DFT code can't add it with our PAW files that hold 4f electrons in the core."], "caution": "Some of these results are doubtful; see the notes after them.", "structure": {"cell": {"a": 7.205, "b": 8.596, "c": 13.499, "beta": 99.6}, "sites": [["Sm", "4e", 0.1736, 0.2433, 0.1444], ["I", "4e", 0.1692, 0.7061, 0.112], ["I", "4e", 0.2681, 0.0223, 0.8904], ["I", "4e", 0.3282, 0.544, 0.8578], ["O", "4e", 0.0224, 0.5232, 0.3873], ["O", "4e", 0.0283, 0.1691, 0.4864], ["O", "4e", 0.1478, 0.6919, 0.825], ["O", "4e", 0.1586, 0.5274, 0.1824], ["O", "4e", 0.233, 0.2086, 0.8256], ["O", "4e", 0.3207, 0.0792, 0.0205], ["O", "4e", 0.338, 0.0285, 0.2327], ["O", "4e", 0.3627, 0.6641, 0.0466], ["O", "4e", 0.4745, 0.1727, 0.6354]], "relaxed_in": "r²SCAN", "starting_structure": "a calculated one from the Materials Project"}, "values": {"host_band_gap_eV": 4.99, "stable_charges": [0, -2], "transition_levels": [{"charges": "0/-2", "above_valence_band_eV": 3.68, "below_conduction_band_eV": 1.31}], "formation_energy_with_fermi_level_at_valence_band_top_eV": {"0": 0.17, "-1": 4.35, "-2": 7.53}, "formation_energy_with_fermi_level_in_mid_gap_eV": 0.17, "growth_for_these_energies": {"chemical_potentials_from_elements_at_0_K_eV": {"Er": -10.24, "Sm": -9.99}, "in_equilibrium_with": ["I₂ gas at 1000 K and 1 bar", "solid Sm₃IO₈ (structure by analogy)", "solid ErI₃O₉ from the Materials Project"]}, "capture_of_a_carrier": {"charge_before": -2, "captures": "hole", "zero_phonon_line_eV": 3.18, "relaxation_energy_eV": 0.95, "mean_phonon_energy_meV": 53, "huang_rhys_factor": 17.8, "classical_barrier_to_nonradiative_capture_eV": 1.32, "emission_peak_if_radiative_eV": 2.23, "emission_width_at_300_K_eV": 0.6}}, "ground_state": {"method": "r²SCAN", "program": "our DFT code", "energy_above_hull_meV_per_atom": 6, "magnetic_order_without_4f_moments": "none"}, "notes_on_the_results": {"notes": ["Aligned by the mean electrostatic potential, HSE06's valence-band top lies 0.60 eV below r²SCAN's, and its conduction-band bottom 0.37 eV above r²SCAN's, whose gap is 4.03 eV with the supercell's settings. These values leave out spin–orbit coupling, which narrows the ground state's gap by 0.04 eV. The 4f electrons of Sm are held in the core, so any band edge, level or trapping that they would bring is left out. Unless it is said below, a deep level stays put while those edges move, so its depth changes by that edge's shift.", "The level (0/−2) takes more than one electron at once (negative U), and there the charge −1 lies 0.50 eV higher.", "At a charge of 0, it has 8 O at 2.24 to 2.51 Å, where Sm had 8 O at 2.31 to 2.55 Å. At a charge of −2, it has 7 O at 2.21 to 2.40 Å, where Sm had 8 O at 2.31 to 2.55 Å (of which 1 O is now 4.00 Å away), and lies 0.3 Å off the site, and one O atom has moved 1.7 Å away from the defect's site. At a charge of +1 the defect has the localised hole. It is shared by two O, which close from 2.71 to 2.34 Å and hold 59% and 31% of its orbital.", "At a charge of +2 it or the atoms near it can rearrange, but the best such structure that was found misses being stable by 0.42 eV where it comes nearest: it has 7 O at 2.22 to 2.46 Å, where Sm had 8 O at 2.31 to 2.55 Å (of which 1 O is now 3.02 Å away), and lies 0.4 Å off the site, and 2 O atoms have moved 1.1 to 1.2 Å off their sites, and two O have formed a bond of 1.43 Å.", "By these energies the crystal can't form from I₂ and O₂ at 1000 K and 1 bar (−1.06 eV for I and −1.10 eV for O), so the growth that needs the least of those gases is taken, whether or not it is the best. The competing phases have Sm only as trivalent, so a real phase with another valence could raise the defect's least cost.", "At a charge of −2 the defect can capture a hole from the valence-band top, which frees 3.18 eV. The atoms then move, by 4.0 amu^½ Å in mass-weighted distance, and give 0.95 eV to phonons, so the emission peaks at 2.23 eV. Of that relaxation, 0.21 eV is the correction for the cell's size, mostly for the ions' polarisation beyond it. The motion and its forces are only those within the cell. By the forces that set off that motion, the phonons' mean energy is 53 meV, and so the Huang–Rhys factor is 18. That makes the band 0.53 eV wide at half its height in the cold, and 0.60 eV at 300 K. The two states' parabolas cross 1.3 eV up, which is the classical barrier to capture without light. Any error in HSE06's gap passes into these energies. This capture is at the level (−1/−2), 3.18 eV above the valence-band top and 1.81 eV below the conduction-band bottom. That isn't among the levels above, since the state at a charge of −1 misses being stable by 0.50 eV where it comes nearest. In that state, with one unpaired electron and 80% of the atoms' spin on one I and two O, it has 7 O at 2.22 to 2.38 Å, where Sm had 8 O at 2.31 to 2.55 Å (of which 1 O is now 3.86 Å away), and lies 0.3 Å off the site, and one O atom has moved 1.5 Å away from the defect's site. Stiff modes rule the phonons' mean energy, so the Huang–Rhys factor is a lower bound. This isn't the light of a transition within Er's own d or f shells, which wasn't calculated. The hole is taken from its band's edge, though by this method it first traps itself in this crystal, by 0.79 eV, which would lower the zero-phonon line by as much. In our tests in GaN, this method's emission peaks were 0.15 to 0.9 eV too low.", "At a charge of −2 at least one starting structure didn't settle, or rearranged the whole cell, and is left out. The 4f electrons of Er are held in the core, so any band edge, level or trapping that they would bring is left out.", "A hole traps itself beside it by 0.88 eV, and in the perfect crystal by 0.79 eV, so the defect hardly binds it, and the energy and levels at a charge of +1 aren't counted.", "These numbers aren't settled, and are only for information. With the Fermi level at the valence-band top, the formation energy came out at −0.29 eV at a charge of +2 and −0.71 eV at +1. A localised carrier's energy is from an orbital of the distorted cell without it, and moves with its band edge from r²SCAN to HSE06. Counted from the valence-band top, the runs put the level (+1/0) at 0.88 eV.", "With the Fermi level less than 1.23 eV below the conduction-band bottom its energy is below zero, so it would form until it had pushed the Fermi level back.", "By this method, the last electron at a charge of −2 is bound hardly more deeply, if at all, than one that traps itself in the perfect crystal, which gains 1.34 eV with its self-interaction avoided. So it may belong or pass to the host, and that charge may not be stable. An electron that might trap itself beside it wasn't sought. Only the nearest neighbours are listed, so longer bonds may be left out. HSE06 often makes so wide a gap too narrow, by a few tenths of an eV or, in the widest, by over 2 eV, so levels may lie further from one edge or both than is given, and one just inside the true gap may be missed. The edges' error also passes into the formation energies of charged states, and of those with a shallow or localised carrier.", "The remaining notes are on the crystal's structure and ground state.", "The crystal lies 6 meV per atom above another structure of this formula, one built by analogy with a form of PrI₃O₉, in space group P2_1/c too but with its atoms arranged differently."]}, "run_times": {"this_property": ["Our DFT code, r²SCAN single point (52 atoms, 18 k-points): 10 s on 16 vCPUs (AMD EPYC).", "Our DFT code, HSE06 single point with band energies (52 atoms, 8 k-points, bands at 1 k-point): 6.9 min on 32 vCPUs (Intel Xeon).", "Our DFT code, r²SCAN single point with band energies (52 atoms, 24 k-points, bands at 4 k-points): 12 s on 16 vCPUs (AMD EPYC).", "Our DFT code, r²SCAN DFPT Γ-point phonons, permittivity and Born charges with their ground state (52 atoms, 18 k-points): 83 min on 16 vCPUs (AMD EPYC).", "pydefect, finite-size charge corrections, 27 runs: 1 to 5 s each on 4 vCPUs, summing to 56 s.", "Its runs, timed or not, include those on the perfect crystal, and any on an element, but not those behind its hull of competing phases."]}}